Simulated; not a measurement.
{"formula": "InTe", "space_group": "R-3m", "property": "electronic permittivity and Born charges", "method": {"name": "HSE06 perturbation theory, with the ions held, on the structure from r²SCAN+rVV10", "program": "dft", "known_error": "In our tests of HSE06 on 19 crystals without moments, the electronic permittivity was typically 2% from the measured one, and at worst 35% too low."}, "notes": ["Those differ slightly, which adds to the error of any difference between the runs, and can by itself fail a check.", "The indices and the reflectance, at normal incidence, hold well below the gap and above the vibrations, and the polarisability is by Clausius and Mossotti's relation. A single permittivity is a mean over directions, and the single index and the reflectance follow from the mean electronic permittivity. The principal indices are listed lowest first, and the birefringence is their spread.", "Tensors have x along a and y in the plane of a and b, and a Born tensor is that of the atom at its site's listed position, with a row for each direction of the field.", "The structure's stability wasn't tested in HSE06.", "The values leave out spin–orbit coupling.", "The remaining notes are on the crystal's structure and ground state.", "Without spin–orbit coupling, a narrow gap in r²SCAN+rVV10 of a compound of Sb, Te, Hg or Tl can be too wide as well as too narrow."], "caution": "Some of these results are doubtful; see the notes after them.", "values": {"electronic_permittivity": 8.18, "refractive_index": 2.86, "principal_refractive_indices": [2.77, 2.903, 2.903], "birefringence": 0.133, "reflectance_below_the_gap": 0.232, "electronic_polarisability_Å3_per_formula_unit": 12.1, "electronic_permittivity_tensor": [[8.43, 0, 0], [0, 8.43, 0], [0, 0, 7.67]], "born_charges_e": [{"site": "In", "mean": 1.95, "tensor": [[2.39, 0, 0], [0, 2.39, 0], [0, 0, 1.06]]}, {"site": "Te", "mean": -1.95, "tensor": [[-2.39, 0, 0], [0, -2.39, 0], [0, 0, -1.06]]}]}, "structure": {"cell": {"a": 4.317, "c": 26.71}, "sites": [["In", "6c", 0, 0, 0.052], ["Te", "6c", 0, 0, 0.2298]], "relaxed_in": "r²SCAN+rVV10", "starting_structure": "a calculated one from the Alexandria database"}, "ground_state": {"method": "r²SCAN+rVV10", "program": "dft", "energy_above_hull_meV_per_atom": 0, "magnetic_order": "none"}, "notes_on_the_results": {"notes": ["The field's first k-mesh was too coarse, so HSE06's response is from a finer one.", "Where the gap without exact exchange is narrow or closed, as it is here, HSE06's electronic permittivity can be far off."]}, "run_times": {"this_property": ["HSE06 single point (4 atoms, 50 k-points): 9 s on 16 vCPUs (AMD EPYC).", "HSE06 DFPT permittivity and Born charges with their ground state (4 atoms, 50 k-points): 4.4 min on 16 vCPUs (AMD EPYC).", "r²SCAN DFPT permittivity and Born charges with their ground state (4 atoms, 50 k-points): 46 s on 4 vCPUs (AMD EPYC).", "r²SCAN DFPT permittivity and Born charges with their ground state (4 atoms, 338 k-points, further k-points of its own for the field's response): 43 s on 16 vCPUs (AMD EPYC).", "HSE06 DFPT permittivity and Born charges with their ground state (4 atoms, 256 k-points, further k-points of its own for the field's response): 3.1 min on 32 vCPUs (AMD EPYC).", "Together these used 3.1 vCPU-hours."]}}